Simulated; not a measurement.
{"series": "Guests making the same hops into vacancies of amorphous ZrB₂, in which only the guest changes", "guest": "Nb", "host": "amorphous ZrB₂", "what": "One Nb atom on a site of Zr, hopping into a vacancy of that site's element beside it. A real glass needn't diffuse by vacancies, which can close up, above all when it's warm.", "method": "Plane-wave PAW DFT in our DFT code, in neutral cells at the host's own lattice, with a Gaussian smearing of 0.1 eV and no vibrational terms. r²SCAN relaxed the atoms to about 0.025 eV/Å, and ran climbing-image elastic bands to 0.06, at the one k-point (¼, ¼, ¼) and without the program's default test that a top has only one unstable direction. Its energies are single points with a search for lower electronic states, on a shifted 2×2×2 mesh, with a smooth cutoff centred on 510 eV, and are extrapolated to no smearing. PBEsol and RPBE have the same structures, scaled to the host's volume in that functional, with no relaxation or search of their own, so a very low barrier can come out negative. They start from r²SCAN's state, or for a foreign guest from V to Ni afresh, with a moment on it.", "search": "The learned potential PET-MAD-S 1.6 tried 24 random vacancies, each with up to three of its nearest like atoms. 23 stayed open at both ends of a hop with a barrier, and each took its easiest such hop. r²SCAN ran 12 of them for the host's own atom, and these are among those that it confirmed. So they aren't a fair sample of all its sites, and probably favour that atom over a guest. A guest starts from that atom's band. The potential also relaxed three bowed paths for it, and r²SCAN ran the lowest that went another way, if that was about as low. Other neighbours' hops, and the vacancy's way back round the guest, weren't tried.", "definitions": "The substitution energy is that of exchanging a host atom for the guest, with both elements as reservoirs. It and the binding count from any lower state to which the host relaxed once its atom was put back (host_settled_by_eV). A vacancy's formation energy is against its own element too. The binding is positive where the guest makes the vacancy cheaper to form. The barrier is the path's top over its start. The activation over the host's own atom is the guest's barrier, less that atom's on the same hop and less the binding. An element's reference is its crystal, relaxed in each functional: body-centred cubic Nb; hexagonal close-packed Zr. A rate is (kT/h) exp(−barrier/kT), with that prefactor assumed, for a guest that is already at the start. It ignores the hop back, and so is no rate of diffusion. Neighbours lie within 0.45 Å of the sum of the two covalent radii. Charges and volumes are Bader's, and are null where the program warned of unstable basins at or beside the guest, and for Be, whose charges proved erratic. Moments are Hirshfeld's, and in a host that is otherwise no magnet a small one on the cell alone may be an artefact. atoms_near lists those within 3.6 Å of the guest, by their x, y and z from it in Å. band is at the one k-point, and gives each image's distance of the guest from its start in Å, and its energy in eV. Of the other bands, an unfinished one was usually stopped as too high, so its top is no saddle, and one to no well ends under 0.05 eV below its top. band's_warnings are the program's own codes. estimated_change_at_a_relaxed_volume_eV comes from the pressures and the bulk modulus, and isn't included in any value.", "lab_check": "This sort of host hasn't been checked. In metallic glasses, changes between guests in the main method's mean activation over the host's own atom missed those in measured activation energies of diffusion by 105% of their size.", "known_errors": "Sites differ, and one guest's barriers in one host scatter by a median 60% of their mean. A missed path leaves a barrier too high. Twice as many bowed paths from another seed moved 48 barriers by a mean of 0.000 eV (0.0% of their mean size). Going from the one k-point to the mesh moved 1309 barriers of voids and vacancies by a mean of 0.05 eV (5% of their mean size), and a 3×3×3 mesh then moved 16 voids' barriers by a mean of 0.02 eV (1% of their mean size). VASP's r²SCAN, on the same structures, differed from 23 barriers by a mean of 0.005 eV (0.5% of their mean size). The test of a top's order left 13 voids' barriers unchanged, 12 of them in metallic glasses. Three more, in trial cells of nitrides, gave no comparison, as the repeat found a lower start. No larger cell was tried.", "the_host": {"cells": "3 periodic cells with no surface, chosen from four or five for a low energy and no strong Bragg peak, though so small a cell can be partly ordered or demixed. Learned potentials quenched them from the melt (NEP89, under 1 GPa, at about 9 and 40 K/ps). The learned PET-MAD-S 1.6 annealed each briefly and kept whichever of 600 or more local disturbances, swaps of unlike atoms among them, lowered it, and r²SCAN relaxed it to about zero stress. Such a glass can still settle further, and a deposited film can be more porous, less pure or crystalline.", "atoms_in_a_cell": {"B": 80, "Zr": 40}, "in_r²SCAN_without_spin": {"density_g_cm3": 5.58, "one_cell's_rough_bulk_modulus_GPa": 190, "states_at_the_Fermi_level_per_eV_and_atom": 0.25, "mean_Bader_charges_e": {"B": -0.79, "Zr": 1.57}}}, "over_the_hops": {"on_Zr_sites": {"substitution_energy_eV": {"count": 4, "mean": {"r²SCAN": 0.45, "PBEsol": 0.47, "RPBE": 0.4}, "r²SCAN's_range": [-0.12, 0.97], "r²SCAN's_standard_error": 0.26, "methods'_agreement_beyond_0.05_eV": {"on_each_member's_sign": {"agree": 4, "disagree": 0}, "on_each_pair's_order": {"agree": 6, "disagree": 0}}}, "binding_to_the_vacancy_eV": {"count": 4, "mean": {"r²SCAN": -0.07, "PBEsol": -0.06, "RPBE": -0.06}, "r²SCAN's_range": [-0.2, 0.12], "r²SCAN's_standard_error": 0.07, "methods'_agreement_beyond_0.05_eV": {"on_each_member's_sign": {"agree": 4, "disagree": 0}, "on_each_pair's_order": {"agree": 4, "disagree": 0, "too_close_to_tell": 2}}}, "barrier_eV": {"count": 4, "mean": {"r²SCAN": 1.97, "PBEsol": 2.03, "RPBE": 1.96}, "r²SCAN's_range": [1.52, 2.35], "r²SCAN's_standard_error": 0.18, "methods'_agreement_beyond_0.05_eV": {"on_each_member's_sign": {"agree": 4, "disagree": 0}, "on_each_pair's_order": {"agree": 5, "disagree": 1}}}, "activation_over_the_host's_own_atom_eV": {"count": 4, "mean": {"r²SCAN": 0.74, "PBEsol": 0.69, "RPBE": 0.69}, "r²SCAN's_range": [0.27, 1.71], "r²SCAN's_standard_error": 0.34, "methods'_agreement_beyond_0.05_eV": {"on_each_member's_sign": {"agree": 4, "disagree": 0}, "on_each_pair's_order": {"agree": 5, "disagree": 0, "too_close_to_tell": 1}}}}}, "hops": [{"hop": 1, "cell": 1, "between_sites_of": "Zr", "barrier_eV": {"r²SCAN": 1.52, "PBEsol": 1.59, "RPBE": 1.51}, "end_over_start_eV": {"r²SCAN": -1.18, "PBEsol": -1.12, "RPBE": -1.12}, "substitution_energy_eV": {"r²SCAN": 0.97, "PBEsol": 1.0, "RPBE": 0.88}, "binding_to_the_vacancy_eV": {"r²SCAN": 0.12, "PBEsol": 0.11, "RPBE": 0.1}, "activation_over_the_host's_own_atom_eV": {"r²SCAN": 0.32, "PBEsol": 0.28, "RPBE": 0.3}, "barrier_of_the_host's_own_atom_eV": {"r²SCAN": 1.09, "PBEsol": 1.2, "RPBE": 1.11}, "vacancy's_formation_energy_with_no_guest_eV": {"r²SCAN": 4.15, "PBEsol": 4.43, "RPBE": 3.87}, "log10_of_the_hop's_rate_per_s": {"100 °C": {"r²SCAN": -7.7, "PBEsol": -8.5, "RPBE": -7.5, "spread": 1.0}, "400 °C": {"r²SCAN": 1.7, "PBEsol": 1.3, "RPBE": 1.8, "spread": 0.5}}, "in_r²SCAN": {"with_no_vacancy": {"distance_from_the_site_Å": 0.3, "neighbours": {"B": {"count": 9, "shortest_Å": 2.35, "mean_Å": 2.55}, "Zr": {"count": 7, "shortest_Å": 2.88, "mean_Å": 3.24}}, "charge_e": 1.08, "volume_Å³": 15.2, "moment_μB": 0.0}, "at_the_start": {"neighbours": {"B": {"count": 9, "shortest_Å": 2.29, "mean_Å": 2.53}, "Zr": {"count": 6, "shortest_Å": 2.9, "mean_Å": 3.27}}, "charge_e": 1.15, "volume_Å³": 15.6, "moment_μB": 0.0, "atoms_near": "B -1.07 -0.30 -2.01; B -0.39 -1.85 -1.42; B 1.81 0.85 -1.41; B 1.27 -1.99 -0.76; B 2.33 -0.64 -0.64; B -2.04 -1.19 -0.89; B -1.67 2.05 0.05; B 1.06 1.17 2.16; B 0.10 -2.84 0.19; Zr 1.64 -1.39 1.95; Zr 1.09 -0.74 -2.94; Zr 0.11 3.15 0.96; Zr 2.95 1.48 0.63; Zr -3.34 0.39 0.44; B 0.49 0.12 3.36; Zr -1.89 -2.44 1.57; B -0.39 -1.30 3.25; B -2.12 2.21 1.75"}, "at_the_top": {"neighbours": {"B": {"count": 7, "shortest_Å": 2.1, "mean_Å": 2.5}, "Zr": {"count": 5, "shortest_Å": 2.93, "mean_Å": 3.33}}, "charge_e": 1.25, "volume_Å³": 16.3, "moment_μB": 0.0, "atoms_near": "B -0.66 -1.59 -1.19; B -1.49 1.24 1.23; B 2.33 -0.40 -0.53; B -2.26 1.09 -0.22; B -0.95 2.33 -0.03; B -1.60 -2.17 0.06; B 2.61 1.19 -0.58; Zr 0.52 2.11 1.97; B -0.74 -0.88 -2.73; B 0.03 -2.97 -0.36; B 0.66 3.10 -0.19; Zr 1.56 -1.96 -2.06; Zr -2.93 -0.66 1.40; B 2.59 0.42 -2.11; B 2.80 -1.86 0.28; B 1.42 0.10 3.07; Zr -2.95 -0.76 -1.66; B -1.51 0.89 -3.06; B 2.39 2.57 0.32"}, "moving_most_across_the_top": "the guest", "at_the_end": {"neighbours": {"B": {"count": 12, "shortest_Å": 2.32, "mean_Å": 2.55}, "Zr": {"count": 6, "shortest_Å": 3.09, "mean_Å": 3.27}}, "charge_e": 1.36, "volume_Å³": 13.5, "moment_μB": 0.0}, "jump_Å": 2.85, "neighbours_left_behind": 10, "other_atoms_that_moved_over_1_Å": [], "band": [[0.0, 0.0], [0.3, 0.42], [0.9, 1.37], [1.5, 1.61], [2.1, 0.7], [2.7, -0.9], [2.9, -1.16]], "moved_with_spin": false, "rise_in_the_cell's_pressure_from_start_to_top_GPa": 0.3, "estimated_change_at_a_relaxed_volume_eV": {"barrier": 0.01}}}, {"hop": 2, "cell": 1, "between_sites_of": "Zr", "barrier_eV": {"r²SCAN": 1.87, "PBEsol": 2.04, "RPBE": 1.87}, "end_over_start_eV": {"r²SCAN": 0.21, "PBEsol": 0.3, "RPBE": 0.29}, "substitution_energy_eV": {"r²SCAN": 0.81, "PBEsol": 0.8, "RPBE": 0.72}, "binding_to_the_vacancy_eV": {"r²SCAN": -0.1, "PBEsol": -0.14, "RPBE": -0.11}, "activation_over_the_host's_own_atom_eV": {"r²SCAN": 0.27, "PBEsol": 0.23, "RPBE": 0.26}, "barrier_of_the_host's_own_atom_eV": {"r²SCAN": 1.7, "PBEsol": 1.94, "RPBE": 1.72}, "vacancy's_formation_energy_with_no_guest_eV": {"r²SCAN": 3.8, "PBEsol": 4.2, "RPBE": 3.57}, "log10_of_the_hop's_rate_per_s": {"100 °C": {"r²SCAN": -12.3, "PBEsol": -14.6, "RPBE": -12.4, "spread": 2.3}, "400 °C": {"r²SCAN": -0.8, "PBEsol": -2.1, "RPBE": -0.9, "spread": 1.3}}, "in_r²SCAN": {"with_no_vacancy": {"distance_from_the_site_Å": 0.1, "neighbours": {"B": {"count": 9, "shortest_Å": 2.44, "mean_Å": 2.55}, "Zr": {"count": 7, "shortest_Å": 3.07, "mean_Å": 3.25}}, "charge_e": 1.13, "volume_Å³": 15.2, "moment_μB": 0.0}, "at_the_start": {"neighbours": {"B": {"count": 9, "shortest_Å": 2.43, "mean_Å": 2.55}, "Zr": {"count": 6, "shortest_Å": 3.03, "mean_Å": 3.23}}, "charge_e": 1.11, "volume_Å³": 15.6, "moment_μB": 0.0, "atoms_near": "B -2.29 -0.48 -0.66; B 0.84 -1.64 1.62; B -2.24 0.67 0.82; B -1.30 0.24 2.13; B -1.34 0.00 -2.13; B 0.65 -2.47 0.15; B 1.76 1.63 0.94; B 0.41 -0.36 2.56; B -0.39 1.59 -2.27; B 1.15 1.28 2.38; Zr -1.83 -2.08 1.22; Zr -0.77 2.81 1.20; Zr 1.93 2.15 -1.28; Zr -0.94 -2.50 -1.75; B 2.56 -2.03 -0.59; Zr 1.02 -0.29 -3.18; B -0.30 1.15 3.22; B -0.27 3.17 -1.39; Zr -2.62 1.98 -1.24"}, "at_the_top": {"neighbours": {"B": {"count": 6, "shortest_Å": 2.13, "mean_Å": 2.34}, "Zr": {"count": 6, "shortest_Å": 3.06, "mean_Å": 3.51}}, "charge_e": 1.11, "volume_Å³": 17.9, "moment_μB": 0.0, "atoms_near": "B -0.65 -1.51 1.35; B 1.08 -1.72 -1.08; B 0.15 2.27 0.63; B -1.20 -0.08 2.07; B -0.39 1.43 1.91; B -0.93 -2.26 -0.21; Zr 0.35 2.51 -1.71; B 1.78 2.48 0.32; B 2.72 -1.62 -0.48; Zr 2.27 0.08 -2.26; B 0.55 -1.77 -2.65; B 1.33 2.19 2.04; B -2.90 0.61 1.67; B -0.08 -3.15 -1.61; Zr 1.24 -3.23 0.73; B -1.20 -3.02 1.41"}, "moving_most_across_the_top": "the guest", "at_the_end": {"neighbours": {"B": {"count": 10, "shortest_Å": 2.45, "mean_Å": 2.57}, "Zr": {"count": 7, "shortest_Å": 3.11, "mean_Å": 3.45}}, "charge_e": 1.21, "volume_Å³": 15.9, "moment_μB": 0.0}, "jump_Å": 3.32, "neighbours_left_behind": 11, "other_atoms_that_moved_over_1_Å": [], "band": [[0.0, 0.0], [0.1, 0.08], [0.7, 1.38], [1.2, 1.64], [1.7, 2.02], [2.6, 1.31], [3.2, 0.38], [3.3, 0.28]], "moved_with_spin": false, "rise_in_the_cell's_pressure_from_start_to_top_GPa": 0.58, "estimated_change_at_a_relaxed_volume_eV": {"barrier": 0.01}}}, {"hop": 3, "cell": 2, "between_sites_of": "Zr", "barrier_eV": {"r²SCAN": 2.12, "PBEsol": 2.32, "RPBE": 2.14}, "end_over_start_eV": {"r²SCAN": -0.55, "PBEsol": -0.62, "RPBE": -0.46}, "substitution_energy_eV": {"r²SCAN": 0.14, "PBEsol": 0.12, "RPBE": 0.1}, "binding_to_the_vacancy_eV": {"r²SCAN": -0.08, "PBEsol": -0.05, "RPBE": -0.07}, "activation_over_the_host's_own_atom_eV": {"r²SCAN": 0.66, "PBEsol": 0.66, "RPBE": 0.63}, "barrier_of_the_host's_own_atom_eV": {"r²SCAN": 1.54, "PBEsol": 1.71, "RPBE": 1.58}, "vacancy's_formation_energy_with_no_guest_eV": {"r²SCAN": 5.12, "PBEsol": 5.4, "RPBE": 4.78}, "log10_of_the_hop's_rate_per_s": {"100 °C": {"r²SCAN": -15.8, "PBEsol": -18.4, "RPBE": -16.0, "spread": 2.6}, "400 °C": {"r²SCAN": -2.7, "PBEsol": -4.2, "RPBE": -2.9, "spread": 1.5}}, "in_r²SCAN": {"with_no_vacancy": {"distance_from_the_site_Å": 0.1, "neighbours": {"B": {"count": 10, "shortest_Å": 2.33, "mean_Å": 2.49}, "Zr": {"count": 6, "shortest_Å": 2.95, "mean_Å": 3.2}}, "charge_e": 1.17, "volume_Å³": 13.8, "moment_μB": 0.0}, "at_the_start": {"neighbours": {"B": {"count": 10, "shortest_Å": 2.31, "mean_Å": 2.48}, "Zr": {"count": 5, "shortest_Å": 2.94, "mean_Å": 3.2}}, "charge_e": 1.22, "volume_Å³": 13.9, "moment_μB": 0.0, "atoms_near": "B 1.24 0.73 -1.80; B 0.40 1.38 1.88; B 1.95 -0.75 -1.23; B 1.24 -0.06 2.09; B -2.16 -0.99 0.61; B -0.85 -2.10 1.12; B -0.02 1.89 -1.68; B -0.85 2.37 -0.29; B -1.13 1.87 1.33; B 0.08 -2.61 -0.31; Zr -2.60 0.71 -1.19; Zr 2.82 0.87 0.53; Zr -1.12 -0.33 2.80; Zr 0.02 -1.75 -2.70"}, "at_the_top": {"neighbours": {"B": {"count": 5, "shortest_Å": 2.1, "mean_Å": 2.31}, "Zr": {"count": 6, "shortest_Å": 3.0, "mean_Å": 3.46}}, "charge_e": 1.27, "volume_Å³": 16.0, "moment_μB": 0.0, "atoms_near": "B -1.14 -1.63 -0.69; B 1.16 0.56 -1.71; B 0.41 1.23 1.87; B -1.92 -1.06 0.82; B 0.19 1.91 -1.89; B 0.28 -2.73 -1.03; B 2.78 0.17 -1.09; Zr 2.00 2.22 0.23; B -0.48 2.58 1.52; B -3.08 0.10 0.30; Zr -0.92 -0.63 -2.93; B 2.04 0.75 2.30; Zr -2.00 0.84 2.34; B -1.59 -1.61 2.46"}, "moving_most_across_the_top": "the guest", "at_the_end": {"neighbours": {"B": {"count": 11, "shortest_Å": 2.39, "mean_Å": 2.61}, "Zr": {"count": 6, "shortest_Å": 3.28, "mean_Å": 3.45}}, "charge_e": 1.46, "volume_Å³": 14.3, "moment_μB": 0.0}, "jump_Å": 3.08, "neighbours_left_behind": 10, "other_atoms_that_moved_over_1_Å": [], "band": [[0.0, 0.0], [0.4, 0.47], [0.9, 1.59], [1.5, 2.05], [2.2, 0.98], [2.7, -0.31], [3.1, -0.64]], "moved_with_spin": false, "rise_in_the_cell's_pressure_from_start_to_top_GPa": 0.53, "estimated_change_at_a_relaxed_volume_eV": {"barrier": 0.02}}}, {"hop": 4, "cell": 3, "between_sites_of": "Zr", "barrier_eV": {"r²SCAN": 2.35, "PBEsol": 2.17, "RPBE": 2.31}, "end_over_start_eV": {"r²SCAN": 0.81, "PBEsol": 0.66, "RPBE": 0.79}, "substitution_energy_eV": {"r²SCAN": -0.12, "PBEsol": -0.06, "RPBE": -0.11}, "binding_to_the_vacancy_eV": {"r²SCAN": -0.2, "PBEsol": -0.17, "RPBE": -0.17}, "activation_over_the_host's_own_atom_eV": {"r²SCAN": 1.71, "PBEsol": 1.6, "RPBE": 1.56}, "barrier_of_the_host's_own_atom_eV": {"r²SCAN": 0.85, "PBEsol": 0.74, "RPBE": 0.92}, "vacancy's_formation_energy_with_no_guest_eV": {"r²SCAN": 3.72, "PBEsol": 4.1, "RPBE": 3.45}, "log10_of_the_hop's_rate_per_s": {"100 °C": {"r²SCAN": -18.9, "PBEsol": -16.5, "RPBE": -18.3, "spread": 2.4}, "400 °C": {"r²SCAN": -4.5, "PBEsol": -3.1, "RPBE": -4.1, "spread": 1.4}}, "in_r²SCAN": {"with_no_vacancy": {"distance_from_the_site_Å": 0.1, "neighbours": {"B": {"count": 9, "shortest_Å": 2.25, "mean_Å": 2.42}, "Zr": {"count": 7, "shortest_Å": 2.91, "mean_Å": 3.23}}, "charge_e": null, "moment_μB": 0.0}, "at_the_start": {"neighbours": {"B": {"count": 9, "shortest_Å": 2.19, "mean_Å": 2.41}, "Zr": {"count": 6, "shortest_Å": 2.89, "mean_Å": 3.24}}, "charge_e": null, "moment_μB": 0.0, "atoms_near": "B 0.13 0.39 2.15; B -1.37 0.97 1.52; B 0.27 -0.38 -2.31; B 0.00 -2.31 0.58; B 1.59 0.57 -1.68; B 0.94 -1.46 1.67; B -1.34 0.28 -1.99; B -2.54 -0.18 0.68; B 2.57 0.67 -0.35; Zr 1.96 -1.86 -1.04; Zr -1.17 -2.34 -1.52; Zr -2.48 2.19 -0.45; Zr -1.46 -1.52 2.62; Zr -0.03 2.27 -2.50; Zr 2.69 0.26 2.09"}, "at_the_top": {"neighbours": {"B": {"count": 7, "shortest_Å": 2.3, "mean_Å": 2.55}, "Zr": {"count": 5, "shortest_Å": 2.86, "mean_Å": 3.31}}, "charge_e": 1.23, "volume_Å³": 17.3, "moment_μB": 0.0, "atoms_near": "B -0.19 -1.29 1.89; B 1.32 -0.76 -1.76; B -1.84 -0.70 1.38; B 2.34 -0.68 -0.44; B -1.92 1.06 1.66; B -0.07 -1.68 -2.19; B -1.68 -1.07 -1.97; Zr -0.37 0.87 -2.69; B -1.53 2.50 0.63; Zr -2.92 0.68 -0.61; B -1.51 2.56 -1.23; B -2.83 -1.76 0.31; Zr 2.41 -1.20 1.99; B 0.60 -2.93 1.60; B 3.34 0.43 0.40"}, "moving_most_across_the_top": "the guest", "at_the_end": {"neighbours": {"B": {"count": 7, "shortest_Å": 2.41, "mean_Å": 2.53}, "Zr": {"count": 6, "shortest_Å": 3.3, "mean_Å": 3.54}}, "charge_e": 1.27, "volume_Å³": 16.8, "moment_μB": 0.0}, "jump_Å": 3.14, "neighbours_left_behind": 11, "other_atoms_that_moved_over_1_Å": [], "band": [[0.0, 0.0], [0.1, 0.27], [0.7, 1.61], [1.5, 2.35], [2.2, 1.59], [2.7, 1.16], [2.7, 0.78], [3.1, 0.7]], "moved_with_spin": false, "rise_in_the_cell's_pressure_from_start_to_top_GPa": -0.98, "estimated_change_at_a_relaxed_volume_eV": {"barrier": -0.03}}}], "run_times": ["r²SCAN relaxations and elastic bands in our DFT code, for a hop into a vacancy, 4 runs (119 atoms): 21 to 36 s each on one H200.", "searches for lower electronic states, and single points in r²SCAN, PBEsol and RPBE, in our DFT code, 5 runs (119 to 120 atoms): 20 to 60 s each on one H200.", "a search for paths on the learned potential PET-MAD-S 1.6, 4 runs (119 atoms): 765 to 831 s each on 4 vCPUs (AMD EPYC).", "r²SCAN relaxations and elastic bands in our DFT code, for a hop into a vacancy, 4 runs (119 atoms): 23 to 52 s each on one H100.", "searches for lower electronic states, and single points in r²SCAN, PBEsol and RPBE, in our DFT code, 10 runs (119 to 120 atoms): 23 to 90 s each on one H100.", "r²SCAN relaxations in our DFT code, of a guest on the host's site, 4 runs (120 atoms): 71 to 113 s each on 8 vCPUs (AMD EPYC 9755).", "r²SCAN relaxation of an element's crystal in our DFT code, 2 runs (1 to 2 atoms): 9 to 12 s each on 8 vCPUs (AMD EPYC).", "PBEsol relaxation of an element's crystal in our DFT code, 2 runs (1 to 2 atoms): 7 to 8 s each on 8 vCPUs (AMD EPYC).", "RPBE relaxation of an element's crystal in our DFT code, 2 runs (1 to 2 atoms): 6 to 9 s each on 8 vCPUs (AMD EPYC)."]}